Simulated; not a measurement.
{"material": "amorphous Al₇₃Ba₂₀Hf₇ oxide", "family": "amorphous high-κ oxides", "design": {"base": "Al", "second": "Ba", "second_percent": 20, "third": "Hf", "third_percent": 7, "fourth": null, "fourth_percent": 0, "nitrogen": 0}, "nominal_atomic_percent": {"Al": 29.98, "Ba": 8.21, "Hf": 2.87, "O": 58.93}, "method": "One cell of this glass, which learned potentials quenched from the melt and DFT then relaxed. One cell's values scatter about the glass's. Springs kept the hot anions from pairing. So fast a quench leaves more disorder than a real glass has, and the composition may really crystallise or unmix. VASP then calculated the cells in r²SCAN+rVV10 at one k-point, without spin. A cell counts as relaxed if no force is over 0.15 eV/Å. A learned potential proposes how the ions follow a strain or a field, and directions in which it slides are pinned. That can leave one cell's modulus a fifth too high. The moduli are Voigt's averages, an upper bound. Neighbours are counted within 1.32 times the cation's usual distance to its three nearest anions, and their means are over the cations. The mean bond length averages each kind of bond's median. The formation energy is from the elements' crystals and molecules, whose runs had their own cutoff and k-meshes, with no correction. The electrons' responses are plain r²SCAN's. The spectrum is of independent electrons on a finer mesh, with the empty bands raised by HSE06's shift. Tauc's line is fitted where α is 30,000 to 200,000 per cm, and no gap is given where it ends well below the cells' lowest transitions. The index is at 633 nm, from ε∞ in a finite field, with that spectrum's dispersion.", "check_against_measurements": {"summary": "Against measurements on dense films and bulk glasses of oxides and oxynitrides, this method's mean error, and its root-mean-square error in a change, were: density 1% low and 5% (45 cases); Young's modulus 18% low and 21% (29 cases); index 1% high and 3% (34 cases); dielectric constant κ 3% low and 37% (76 cases); Tauc gap 13% low and 23% (31 cases, and 1 with no value). Over amorphous materials of all sorts, they were 1% high and 2% for 50 bond lengths, and 1% high and 13% for 53 coordination numbers. No formation energy or thermal conductivity was compared.", "properties": {"density": {"bar": "met", "least_change_taken_as_resolved": "12%"}, "Young's modulus": {"bar": "missed, with an error in a change of 21% (23% among films), against a bar of 11% and 64% for predicting no change", "least_change_taken_as_resolved": "26%"}, "refractive index": {"bar": "missed, with an error in a change of 4.1% among films, against a bar of 3.5% and 19% for predicting no change", "least_change_taken_as_resolved": "7%"}, "dielectric constant κ": {"bar": "missed, with an error in a change of 37% (45% among films), against a bar of 15% and 90% for predicting no change", "least_change_taken_as_resolved": "57%"}, "Tauc gap": {"bar": "missed, with an error in a change of 23%, against a bar of 9% and 39% for predicting no change", "least_change_taken_as_resolved": "26%"}, "mean bond length": {"bar": "missed, with an error in a change of 2.7% among films, against a bar of 2% and 22% for predicting no change", "least_change_taken_as_resolved": "4%"}, "mean coordination number": {"bar": "missed, with an error in a change of 13% (15% among films), against a bar of 10% and 69% for predicting no change", "least_change_taken_as_resolved": "17%"}}}, "atoms_in_the_cell": {"Al": 30, "Ba": 8, "Hf": 3, "O": 59}, "density_g_per_cm3": 4.028, "youngs_modulus_gpa": 99.282, "mean_coordination": 5.0, "mean_bond_length_angstrom": 2.131, "formation_energy_ev_per_atom": -3.276, "static_dielectric_constant": 9.728, "refractive_index": 1.697, "tauc_gap_ev": 5.614, "bulk_modulus_gpa": 78.632, "shear_modulus_gpa": 38.494, "electronic_dielectric_constant": 2.825, "hse06_gap_between_levels_at_gamma_ev": 4.986, "failures": [], "structure_from_the_learned_potential": {"cubic_cell_side_angstrom": 11.179, "positions_angstrom": {"Al": [[6.463, 6.103, 8.431], [10.636, 3.284, 7.701], [7.142, 1.41, 9.761], [2.702, 8.691, 10.896], [2.085, 4.341, 9.454], [4.61, 6.223, 10.621], [8.294, 1.477, 6.274], [11.031, 1.533, 2.251], [2.324, 0.152, 0.949], [6.816, 1.892, 3.399], [8.785, 3.347, 0.83], [0.514, 6.889, 9.879], [6.815, 10.764, 7.897], [1.49, 1.071, 4.192], [5.231, 8.389, 1.365], [10.529, 3.204, 5.106], [2.431, 3.566, 6.316], [9.58, 5.189, 2.996], [4.358, 1.648, 5.106], [1.137, 9.362, 5.732], [4.848, 10.708, 10.672], [9.332, 5.408, 9.53], [4.678, 3.051, 8.193], [0.216, 4.909, 0.687], [6.519, 4.066, 9.986], [9.254, 9.679, 6.411], [6.478, 5.475, 1.782], [4.138, 9.813, 6.045], [0.33, 2.262, 10.654], [5.444, 10.309, 3.506]], "Ba": [[3.095, 7.019, 7.601], [10.327, 6.51, 6.273], [3.416, 6.731, 3.809], [7.944, 8.6, 10.354], [6.171, 4.563, 5.312], [0.1, 8.877, 2.56], [1.268, 10.787, 8.693], [3.965, 3.123, 1.378]], "Hf": [[6.657, 8.3, 5.97], [8.252, 0.056, 1.561], [7.906, 8.007, 3.305]], "O": [[3.99, 0.626, 0.619], [10.928, 9.422, 6.853], [2.863, 3.331, 8.14], [3.929, 7.51, 0.463], [9.991, 7.044, 9.484], [1.332, 3.717, 10.985], [0.098, 2.306, 8.948], [7.99, 2.177, 2.06], [7.579, 1.222, 7.933], [9.769, 2.377, 6.47], [3.465, 5.098, 10.102], [7.979, 9.419, 7.705], [8.176, 0.334, 10.814], [2.594, 2.071, 5.177], [7.594, 5.573, 9.66], [1.096, 10.636, 4.553], [5.639, 10.066, 6.875], [8.474, 9.256, 1.769], [2.566, 9.739, 6.737], [9.548, 4.528, 4.611], [8.14, 4.763, 1.921], [5.728, 4.51, 8.282], [6.589, 7.251, 1.646], [10.116, 0.083, 2.243], [6.499, 0.285, 2.69], [1.593, 8.212, 9.614], [4.836, 2.291, 6.645], [6.034, 11.147, 9.432], [1.677, 1.129, 2.371], [4.586, 8.127, 5.715], [11.047, 4.542, 2.322], [8.735, 11.125, 5.725], [0.635, 3.735, 6.326], [5.891, 9.63, 0.393], [7.114, 6.644, 6.986], [3.311, 4.956, 5.811], [7.429, 2.247, 4.98], [6.7, 6.875, 4.391], [8.751, 8.366, 5.316], [5.346, 7.107, 9.293], [5.183, 4.96, 2.781], [4.355, 11.061, 4.753], [0.76, 6.518, 0.392], [4.497, 9.058, 2.766], [9.558, 6.917, 3.104], [5.118, 2.346, 3.698], [5.531, 2.517, 9.691], [9.623, 4.615, 8.035], [1.227, 0.826, 10.949], [5.756, 5.0, 0.166], [9.856, 4.592, 11.002], [1.243, 7.788, 5.01], [6.756, 9.467, 4.27], [7.792, 2.962, 10.541], [10.355, 2.34, 0.83], [1.06, 5.574, 8.779], [0.012, 2.089, 3.95], [2.008, 9.607, 1.036], [3.531, 9.876, 9.914]]}}, "structure_relaxed_by_dft": {"cubic_cell_side_angstrom": 11.177, "positions_angstrom": {"Al": [[6.457, 6.092, 8.417], [10.638, 3.282, 7.693], [7.153, 1.413, 9.756], [2.701, 8.695, 10.891], [2.084, 4.339, 9.451], [4.606, 6.218, 10.619], [8.296, 1.482, 6.267], [11.033, 1.528, 2.248], [2.333, 0.156, 0.956], [6.818, 1.886, 3.389], [8.787, 3.346, 0.83], [0.511, 6.893, 9.876], [6.817, 10.771, 7.896], [1.489, 1.074, 4.192], [5.229, 8.392, 1.359], [10.521, 3.207, 5.096], [2.424, 3.566, 6.316], [9.572, 5.201, 3.002], [4.358, 1.645, 5.105], [1.143, 9.361, 5.735], [4.852, 10.723, 10.671], [9.323, 5.404, 9.528], [4.676, 3.038, 8.189], [0.211, 4.909, 0.689], [6.508, 4.059, 9.986], [9.256, 9.675, 6.416], [6.477, 5.475, 1.778], [4.139, 9.814, 6.052], [0.334, 2.263, 10.655], [5.44, 10.313, 3.504]], "Ba": [[3.075, 7.019, 7.581], [10.326, 6.512, 6.268], [3.467, 6.74, 3.823], [7.919, 8.563, 10.346], [6.168, 4.558, 5.302], [0.093, 8.87, 2.58], [1.255, 10.78, 8.7], [3.946, 3.144, 1.364]], "Hf": [[6.66, 8.308, 5.981], [8.253, 0.05, 1.55], [7.892, 8.012, 3.308]], "O": [[3.999, 0.635, 0.628], [10.929, 9.405, 6.851], [2.86, 3.329, 8.132], [3.93, 7.514, 0.456], [9.983, 7.041, 9.486], [1.325, 3.724, 10.984], [0.098, 2.31, 8.949], [7.99, 2.176, 2.05], [7.589, 1.226, 7.93], [9.771, 2.379, 6.462], [3.464, 5.088, 10.107], [7.972, 9.413, 7.699], [8.189, 0.333, 10.801], [2.591, 2.07, 5.191], [7.585, 5.564, 9.651], [1.1, 10.633, 4.555], [5.639, 10.064, 6.882], [8.465, 9.247, 1.759], [2.565, 9.738, 6.745], [9.538, 4.536, 4.615], [8.137, 4.769, 1.921], [5.719, 4.501, 8.275], [6.583, 7.25, 1.643], [10.121, 0.075, 2.232], [6.51, 0.274, 2.694], [1.593, 8.214, 9.607], [4.847, 2.252, 6.655], [6.039, 11.15, 9.43], [1.681, 1.126, 2.376], [4.585, 8.128, 5.726], [11.039, 4.554, 2.328], [8.739, 11.122, 5.735], [0.635, 3.74, 6.315], [5.891, 9.64, 0.397], [7.123, 6.643, 6.982], [3.338, 4.944, 5.82], [7.442, 2.251, 4.964], [6.681, 6.874, 4.385], [8.745, 8.373, 5.311], [5.34, 7.096, 9.285], [5.176, 4.968, 2.776], [4.36, 11.056, 4.757], [0.755, 6.519, 0.391], [4.503, 9.055, 2.766], [9.552, 6.926, 3.123], [5.117, 2.337, 3.692], [5.526, 2.511, 9.688], [9.619, 4.607, 8.037], [1.239, 0.836, 10.956], [5.759, 5.003, 0.168], [9.847, 4.6, 11.005], [1.26, 7.776, 5.031], [6.744, 9.462, 4.274], [7.787, 2.964, 10.545], [10.36, 2.347, 0.833], [1.064, 5.58, 8.779], [0.012, 2.09, 3.945], [2.003, 9.61, 1.032], [3.529, 9.89, 9.921]]}}, "run_times": ["melt and quench on the learned potential PET-MAD-S 1.6 (with VASP's single points, to correct its pressure), 6 runs (100 to 102 atoms): 6,837 to 7,922 s each on 4 vCPUs (AMD EPYC, Intel Xeon).", "r²SCAN+rVV10 relaxation in VASP, 6 runs (100 to 102 atoms): 309 to 958 s each on 16 vCPUs (AMD EPYC).", "r²SCAN response to a field in VASP, 4 runs (100 to 102 atoms): 736 to 2,113 s each on 16 vCPUs (AMD EPYC, Intel Xeon).", "r²SCAN+rVV10 force constants in VASP, 4 runs (100 to 102 atoms): 424 to 762 s each on 16 vCPUs (AMD EPYC, Intel Xeon).", "r²SCAN+rVV10 elastic constants in VASP, 6 runs (100 to 102 atoms): 725 to 1,490 s each on 16 vCPUs (AMD EPYC, Intel Xeon).", "HSE06 levels in VASP, 4 runs (100 to 102 atoms): 138 to 353 s each on 16 vCPUs (AMD EPYC, Intel Xeon).", "r²SCAN optical spectrum in VASP, 4 runs (100 to 102 atoms): 887 to 1,850 s each on 16 vCPUs (AMD EPYC)."]}